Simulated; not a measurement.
{"formula": "CaMgBe2H8", "space_group": "P-3", "property": "Bader charges", "method": {"name": "r²SCAN, with Bader's analysis of the density", "program": "our DFT code", "known_error": "In our tests on over 100 crystals, our DFT code's and VASP's mean charges of an element differed by 0.01 e in the median, and by about 0.3 e at most, in perchlorates, where our DFT code's match a calculation with all the electrons."}, "notes": ["A Bader charge is not an oxidation state: in a salt it's usually smaller, and in an alloy it also counts how the atoms share the space.", "Our own script averages the atoms' charges, and gives any maximum of the density on a bond between two like atoms of a non-metal or metalloid to those atoms.", "The remaining notes are on the crystal's structure and ground state.", "The gap in r²SCAN is typically 20 to 30% too narrow, by our tests."], "values": {"mean_charges_e": {"Ca": 1.58, "Mg": 1.7, "Be": 1.62, "H": -0.82}, "mean_basin_volumes_Å3": {"Ca": 13.3, "Mg": 5.7, "Be": 2.1, "H": 11.0}}, "structure": {"cell": {"a": 4.401, "c": 6.648}, "sites": [["Ca", "1a", 0, 0, 0], ["Mg", "1b", 0, 0, 0.5], ["Be", "2d", "1/3", "2/3", 0.2494], ["H", "2d", "1/3", "2/3", 0.0351], ["H", "6g", 0.0495, 0.3377, 0.3059]], "relaxed_in": "r²SCAN", "starting_structure": "a calculated one from the Alexandria database"}, "ground_state": {"method": "r²SCAN", "program": "our DFT code", "energy_above_hull_meV_per_atom": 5, "magnetic_order": "none"}, "run_times": {"this_property": ["Our DFT code, r²SCAN single point with Bader charges (12 atoms, 375 k-points): 15 s on 4 vCPUs (Intel Xeon)."]}}